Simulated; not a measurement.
{"formula": "C10H10B2N4", "space_group": "P2_1/m", "property": "Bader charges", "method": {"name": "r²SCAN+rVV10, with Bader's analysis of an all-electron density by linearised augmented plane waves (LAPW), on the structure that was relaxed by PAW", "program": "dft", "known_error": "We give no figure for the error by LAPW, which is used since the crystal has a C–C bond under 1.3 Å. How the electrons of a short C–C bond, triple or double, are divided between its two carbons is sensitive to the method and the basis, so those carbons' own charges are less sure than an element's mean."}, "notes": ["Sites are numbered by element in the order of the structure's list, and are given only where an element's atoms differ by 0.05 e or more.", "A Bader charge is not an oxidation state: in a salt it's usually smaller, and in an alloy it also counts how the atoms share the space.", "Our own script averages the atoms' charges, and gives any maximum of the density on a bond between two like atoms of a non-metal or metalloid to those atoms.", "The remaining notes are on the crystal's structure and ground state.", "In a crystal of molecules, the gap in r²SCAN+rVV10 was typically 35 to 45% narrower than by G₀W₀ in our tests."], "values": {"mean_charges_e": {"C": 0.16, "H": -0.16, "B": 2.05, "N": -1.02}, "charges_of_unlike_sites_e": {"C1": 0.05, "C2": -0.39, "C3": 0.08, "C4": 0.53, "C5": 0.53, "H1": -0.61, "H2": -0.61, "H3": -0.62, "H4": -0.63, "H5": 0.18, "H6": 0.12, "H7": 0.12}, "mean_basin_volumes_Å3": {"C": 12.8, "H": 8.1, "B": 2.5, "N": 11.0}}, "structure": {"cell": {"a": 4.062, "b": 15.63, "c": 8.115, "beta": 93.68}, "sites": [["C", "4f", 0.0596, 0.1066, 0.2341], ["C", "4f", 0.1712, 0.0351, 0.2438], ["C", "4f", 0.3096, 0.5474, 0.2551], ["C", "4f", 0.3653, 0.5979, 0.3968], ["C", "4f", 0.4228, 0.5972, 0.1269], ["H", "2e", 0.0225, 0.25, 0.8774], ["H", "2e", 0.0816, 0.25, 0.5244], ["H", "2e", 0.4175, 0.25, 0.0411], ["H", "2e", 0.51, 0.25, 0.4116], ["H", "4f", 0.0397, 0.6695, 0.7736], ["H", "4f", 0.3104, 0.5856, 0.5228], ["H", "4f", 0.4228, 0.5845, -0.0036], ["B", "2e", 0.3188, 0.25, 0.8978], ["B", "2e", 0.3794, 0.25, 0.5405], ["N", "4f", 0.5037, 0.6712, 0.3543], ["N", "4f", 0.4615, 0.1708, 0.8106]], "relaxed_in": "r²SCAN+rVV10", "starting_structure": "a measured one from the Crystallography Open Database"}, "ground_state": {"method": "r²SCAN+rVV10", "program": "dft", "energy_above_hull_meV_per_atom": 495, "magnetic_order": "none"}, "notes_on_the_results": {"notes": ["The remaining notes are on the crystal's structure and ground state.", "Its volume ends 9% smaller than in the measured structure from which it began. The calculation leaves out thermal and zero-point expansion."]}, "run_times": {"this_property": ["r²SCAN+rVV10 all-electron LAPW single point with Bader charges (52 atoms, 72 k-points): 5.6 min on 16 vCPUs (Intel Xeon)."]}}